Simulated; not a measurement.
{"formula": "PtAl6Si2", "space_group": "P-62m", "property": "relaxed structure and formation energy", "method": {"name": "r²SCAN", "program": "dft", "known_error": "On alloys and other crystals with few anions or none in our tests, it missed measured formation enthalpies by 0.05 eV per atom and volumes by 1.5% on average. Its competing phases and elements may have used any of our builds. Put on one zero, their energies agreed within 0.13 meV per atom in nine of ten, but about one magnetic run in fifty ended in another state."}, "notes": ["A learned potential took the relaxation's first steps, and DFT finished it. No distortion of lower symmetry was looked for, except any that an order of spins or orbitals brings, so the crystal may be unstable against one.", "The values with spin–orbit coupling rest on a further run, with no atom moved. All the others leave it out.", "The hull is built from a list of measured and predicted phases of these elements, in the same method. Most of those were relaxed by a learned potential and then loosely by DFT, which in a few left the potential's cell as it was.", "In our tests the cohesive energies of 22 transition metals missed by 0.4 eV per atom on average, and a compound carries its elements' errors in proportion.", "The states at the Fermi level are averaged over about 0.1 eV.", "A label such as Al1 counts that element's sites, in the structure's order.", "The formation energy is relative to fcc Pt, fcc Al and diamond Si.", "Our list of phases has no other structure of this formula, so none was compared."], "values": {"formation_energy_eV_per_atom": -0.242, "energy_above_hull_meV_per_atom": 93, "cohesive_energy_eV_per_atom": 4.3, "band_gap_eV": 0.0, "states_at_fermi_level_per_eV_per_atom": 0.23, "unenhanced_sommerfeld_coefficient_mJ_per_K2_per_mol_of_atoms": 0.54, "density_g_per_cm3": 4.74, "volume_Å3_per_atom": 16.07, "magnetic_order": "none", "formation_energy_with_spin_orbit_eV_per_atom": -0.24, "band_gap_with_spin_orbit_eV": 0.0, "states_at_fermi_level_with_spin_orbit_per_eV_per_atom": 0.23, "dimensions_of_bonding": 3, "is_polar": false, "nearest_neighbours_Å": {"Al–Si": 2.5, "Pt–Al": 2.56}, "neighbours": {"Pt": "9 Al (6 at 2.56 and 3 at 2.60 Å) [tricapped trigonal prism]", "Al1": "1 Pt at 2.60 Å, 4 Si at 2.79 Å and 6 Al (4 at 2.97 and 2 at 3.00 Å)", "Al2": "2 Si at 2.50 Å, 2 Pt at 2.56 Å and 8 Al (4 at 2.97, 2 at 2.98 and 2 at 3.00 Å)", "Si": "9 Al (3 at 2.50 and 6 at 2.79 Å)"}, "shortest_distances_of_other_pairs_Å": {"Pt–Pt": 3.79, "Si–Si": 3.79}, "lowest_mixture_of_other_formulas": [{"formula": "PtAl4Si", "space_group": "P4/mmm", "share_of_atoms": 0.667, "formation_energy_eV_per_atom": -0.503, "structure_is_by_analogy": true}, {"formula": "Al", "share_of_atoms": 0.222}, {"formula": "Si", "share_of_atoms": 0.111}], "energy_above_that_mixture_meV_per_atom": 93}, "structure": {"cell": {"a": 6.637, "c": 3.793}, "sites": [["Pt", "1a", 0, 0, 0], ["Al", "3f", 0.3911, 0, 0], ["Al", "3g", 0.7411, 0, 0.5], ["Si", "2d", "1/3", "2/3", 0.5]], "relaxed_in": "r²SCAN", "before_relaxation": {"source": "a calculated one from the Alexandria database", "space_group": "P-62m", "cell": {"a": 6.594, "c": 3.936}, "sites": [["Pt", "1a", 0, 0, 0], ["Al", "3f", 0.3955, 0, 0], ["Al", "3g", 0.7442, 0, 0.5], ["Si", "2d", "1/3", "2/3", 0.5]]}}, "notes_on_the_results": {"notes": ["No moments survive from a start with parallel spins."]}, "run_times": {"relaxation_and_ground_state": ["The learned potential PET-MAD, first guess at the structure, which DFT may not use (9 atoms): 15 s on 4 vCPUs (AMD EPYC).", "r²SCAN single point, 4 runs (9 atoms): from 4 s (243 k-points, light settings) to 10 s (96 k-points, spin-polarised) on 4 vCPUs (AMD EPYC), summing to 29 s.", "r²SCAN relaxation (9 atoms, 360 k-points, 6 steps): 20 s on 4 vCPUs (AMD EPYC).", "r²SCAN relaxation (9 atoms, 832 k-points, 5 steps): 8 s on 16 vCPUs (AMD EPYC).", "r²SCAN single point with band energies (9 atoms, 396 k-points, bands at 144 k-points): 15 s on 4 vCPUs (AMD EPYC).", "r²SCAN single point with density of states (9 atoms, 200 k-points, 1,600-point k-mesh for the density of states): 7 s on 4 vCPUs (AMD EPYC).", "r²SCAN+SOC single point with density of states (9 atoms, 200 k-points, 1,600-point k-mesh for the density of states): 13 s on 16 vCPUs (AMD EPYC).", "Together these used 11 vCPU-minutes."]}}